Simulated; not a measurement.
{"material": "Pm-3m PrMg(100) on Cmcm YSi(111)", "family": "joints between two conductors", "design": {"substrate": "YSi", "film": "PrMg", "fit": 1}, "method": "One abrupt interface between two stoichiometric slabs in vacuum, at 0 K, with the film strained to the substrate. Indices are on the axes of each space group's standard setting. Each crystal was relaxed beforehand in r²SCAN+rVV10 in VASP. The learned potential PET-MAD ranked its faces and endings, and with D3 chose the arrangement, and but for magnetic metals and some other magnets set the film's thinning and inner displacements and each slab's far face, which DFT holds as they are. r²SCAN+rVV10 in our DFT code (PAW, 480 eV, dipole correction) relaxed up to 6 Å on each side of the interface, and the same atoms of each slab alone, for up to three pairs of endings. The values are those of the pair with the highest work of separation less the cost of its two cuts, which is the potential's less what the bare slabs gain in DFT.", "check_against_measurements": {"summary": "The works were compared with published values for 30 pairs. The 6 pairs of solid elements, whose values rest on estimated surface energies, were 0.27 J/m² off (root mean square), but the 24 of a metal on a carbide, nitride or boride, mostly measured as liquid drops and then raised by 28% (the median by which the solid metals' calculated surface energies exceed their liquids' measured surface tensions), were 1.3 J/m² too high on average, and their differences hardly beat predicting none (1.15 against 1.26 J/m²). The work functions of 41 faces, nearly all of elements, were 0.31 eV off, and 0.11 eV too low on average. Works between other compounds, and the distance, are unchecked. About a fifth of the library was added after this comparison: most of its magnets, ordered alloys and semimetals, every crystal of over 24 atoms, and those with Pr, Nd or a noble gas.", "properties": {"work of separation": {"bar": "missed, with an error in a change of 1.18 J/m², against a bar of 0.45 and 1.44 for predicting no change", "least_change_taken_as_resolved": "1.45 J/m²"}, "contact potential": {"bar": "missed, with an error in a change of 0.41 eV, against a bar of 0.30 and 0.82 for predicting no change", "least_change_taken_as_resolved": "0.45 eV"}}}, "warnings": ["The 4f electrons of Pr are held in the core, as for a trivalent atom, by pslibrary's PAW files with an added f projector that was set by agreement with VASP.", "Nothing tests how far the two crystals would react in time, or whether this interface could be grown. Other faces, endings or oxygen contents can give very different values."], "substrate": {"formula": "YSi", "space_group": "Cmcm", "lattice_lengths_A": [4.276, 10.526, 3.837], "face": "(111)", "cells_in_the_ending": 1, "outer_planes_before_relaxing": "YSi, YSi at 0.9 Å, YSi at 2.8 Å", "on_the_relaxed_bare_face": "each element's outermost atom lies at a depth of 0.0 Å for Si and 0.2 Å for Y", "bare_work_function_eV": 3.66}, "film": {"formula": "PrMg", "space_group": "Pm-3m", "lattice_lengths_A": [3.909, 3.909, 3.909], "face": "(100)", "cells_in_the_ending": 1, "outer_planes_before_relaxing": "Pr, Mg at 2.0 Å", "on_the_relaxed_bare_face": "each element's outermost atom lies at a depth of 0.0 Å for Pr and 1.8 Å for Mg", "note": "The lattice lengths are the unstrained crystal's, and the bare levels the strained film's.", "bare_work_function_eV": 2.58}, "fit": "10 cells of PrMg(100) on 5 of YSi(111), with [01-1] along [31-4], in 156.6 Å² and 160 atoms; the film is strained by +2.6% and −0.1% in the plane and −2.3% along its normal", "values": {"work_of_separation_J_per_m2": 1.63, "shortest_distance_across_A": 2.89, "contact_potential_eV": -1.08}, "standard_errors": {"work_of_separation_J_per_m2": 0.07, "contact_potential_eV": 0.48, "shortest_distance_across_A": 0.18}, "definitions": {"work_of_separation_J_per_m2": "The energy to part the interface into two relaxed slabs, with the film still strained.", "shortest_distance_across_A": "The shortest distance between an atom of the substrate and one of the film.", "contact_potential_eV": "The film's work function less the substrate's, on the bare faces that join.", "standard_errors": "Rough allowances for tied endings, a field in a slab, charge in r²SCAN's bands or a semimetal's gap on the k-mesh. They aren't statistical, and leave out the method's own error."}, "search": ["the learned potential PET-MAD, with D3's dispersion, relaxed 32 placings of 2 pairs of endings, and has a work of separation of 1.64 J/m² for this one", "YSi ends, before relaxing and in one cell of its face, in YSi, YSi at 0.9 Å, YSi at 2.8 Å", "PrMg ends, before relaxing and in one cell of its face, in Pr, Mg at 2.0 Å", "the potential has no spin, and was given La in place of Pr"], "other_endings": ["in the same DFT with PrMg ending in Mg, Pr at 2.0 Å, which ranks 0.15 J/m² behind: contact potential −0.11 eV and work of separation 1.48 J/m², with a bare work function of 3.54 eV for PrMg and Mg–Si nearest across (its joined cell's furthest atom, of Mg, moved 2.26 Å; less sure, for a rearranged joined cell and a slab that may have changed form)", "another pair of endings ties with the first, in this ranking or in the potential's alone, so its values could have come first"], "bonding": "shortest distance across 2.89 Å (Pr–Si, the film's atom first); contacts within 1.17 times their covalent radii and 0.7 Å of both atoms' shortest: Pr–Si 9.6 per nm² at 2.89–3.52 Å, Pr–Y 5.7 per nm² at 3.00–3.76 Å", "structure": {"cell_A": [[-2.461, 11.03, 0.0], [-12.971, -5.515, 0.0], [0.0, 0.0, 38.4]], "symbols": "Si Y Y Si Si Y Y Si Si Y Y Si Si Y Y Si Si Y Y Si Si Y Y Si Si Y Y Si Si Y Y Si Si Y Y Si Si Y Y Si Si Y Y Si Si Y Y Si Si Y Y Si Si Y Y Si Si Y Y Si Si Y Y Si Si Y Y Si Si Y Y Si Si Y Y Si Si Y Y Si Si Y Y Si Si Y Y Si Si Y Y Si Si Y Y Si Si Y Y Si Mg Pr Mg Pr Mg Pr Mg Pr Mg Pr Mg Pr Mg Pr Mg Pr Mg Pr Mg Pr Mg Pr Mg Pr Mg Pr Mg Pr Mg Pr Mg Pr Mg Pr Mg Pr Mg Pr Mg Pr Mg Pr Mg Pr Mg Pr Mg Pr Mg Pr Mg Pr Mg Pr Mg Pr Mg Pr Mg Pr", "substrate_atoms": 100, "positions_from_the_learned_potential_A": [[-6.68, 2.18, 7.06], [-5.24, 4.8, 7.3], [-9.54, 1.49, 7.87], [-8.03, 4.03, 7.93], [-6.62, 4.93, 9.83], [-6.76, 1.99, 10.0], [-9.51, 4.12, 10.59], [-9.68, 1.18, 10.77], [-8.21, 2.05, 12.56], [-6.77, 4.62, 12.74], [-5.44, 1.24, 13.34], [-9.69, 3.82, 13.52], [-8.22, 4.69, 15.3], [-8.37, 1.74, 15.49], [-5.46, 3.88, 16.06], [-5.61, 0.92, 16.28], [-9.79, 1.83, 18.09], [-8.37, 4.4, 18.21], [-6.99, 1.11, 18.86], [-5.54, 3.67, 18.94], [-5.07, 7.69, 7.06], [-3.63, 10.31, 7.3], [-7.94, 7.0, 7.87], [-3.96, -1.49, 7.93], [-2.55, -0.58, 9.83], [-5.15, 7.5, 10.0], [-5.44, -1.4, 10.59], [-8.07, 6.69, 10.77], [-6.6, 7.57, 12.56], [-2.7, -0.89, 12.74], [-3.83, 6.76, 13.34], [-5.61, -1.7, 13.52], [-4.15, -0.83, 15.35], [-6.78, 7.26, 15.52], [-3.84, 9.38, 16.15], [-3.99, 6.45, 16.24], [-8.3, 7.32, 18.18], [-4.28, -1.11, 18.35], [-5.42, 6.56, 18.76], [-3.86, 9.09, 19.16], [-1.0, 2.18, 7.06], [-12.53, -0.72, 7.3], [-3.86, 1.49, 7.87], [-2.35, 4.03, 7.93], [-13.91, -0.58, 9.83], [-1.08, 1.99, 10.0], [-3.83, 4.12, 10.59], [-4.0, 1.18, 10.77], [-2.53, 2.05, 12.56], [-1.09, 4.62, 12.74], [-12.73, -4.27, 13.34], [-4.01, 3.82, 13.52], [-2.54, 4.7, 15.27], [-2.71, 1.74, 15.48], [-12.75, -1.62, 16.01], [-12.91, -4.58, 16.25], [-4.15, 1.85, 18.06], [-2.69, 4.38, 18.14], [-1.35, 1.11, 18.77], [-12.92, -1.77, 18.84], [-12.36, 2.18, 7.06], [-10.92, 4.8, 7.3], [-2.25, 7.0, 7.87], [-13.71, 4.03, 7.93], [-12.3, 4.93, 9.83], [-12.44, 1.99, 10.0], [-2.22, 9.63, 10.59], [-2.39, 6.69, 10.77], [-13.89, 2.05, 12.56], [-12.45, 4.62, 12.74], [-11.12, 1.24, 13.34], [-2.4, 9.33, 13.52], [-13.9, 4.69, 15.33], [-14.05, 1.76, 15.48], [-11.13, 3.88, 16.1], [-11.27, 0.94, 16.27], [-2.49, 7.31, 18.07], [-14.05, 4.4, 18.28], [-12.63, 1.08, 18.87], [-11.17, 3.67, 19.05], [-8.29, -3.34, 7.06], [-6.85, -0.72, 7.3], [-11.15, -4.03, 7.87], [-9.64, -1.49, 7.93], [-8.23, -0.58, 9.83], [-8.37, -3.53, 10.0], [-11.12, -1.4, 10.59], [-11.29, -4.34, 10.77], [-9.82, -3.46, 12.56], [-8.38, -0.89, 12.74], [-9.51, 6.76, 13.34], [-11.3, -1.7, 13.52], [-9.83, -0.81, 15.31], [-10.01, -3.76, 15.47], [-7.07, -1.64, 16.11], [-9.67, 6.44, 16.22], [-11.5, -3.6, 18.06], [-9.95, -1.1, 18.23], [-11.25, 6.58, 18.62], [-7.18, -1.89, 19.03], [-4.53, 5.16, 31.34], [-1.81, 5.72, 29.35], [-4.53, 5.17, 27.36], [-1.73, 5.6, 25.45], [-4.39, 5.31, 23.49], [-2.39, 6.46, 21.04], [-7.86, 7.37, 31.34], [-5.15, 7.92, 29.35], [-7.86, 7.37, 27.36], [-5.13, 7.98, 25.53], [-7.74, 7.24, 23.71], [-5.31, 8.38, 21.77], [-3.3, -0.35, 31.34], [-0.58, 0.2, 29.35], [-3.3, -0.35, 27.36], [-0.48, 0.3, 25.27], [-3.43, -0.18, 23.7], [-3.09, 10.72, 21.8], [-6.63, 1.85, 31.34], [-3.92, 2.41, 29.35], [-6.63, 1.86, 27.36], [-3.97, 2.5, 25.38], [-6.73, 1.8, 23.39], [-4.07, 2.13, 21.2], [-9.96, 4.06, 31.34], [-7.25, 4.61, 29.35], [-9.97, 4.06, 27.36], [-7.18, 4.53, 25.47], [-9.8, 4.24, 23.52], [-6.87, 4.51, 21.55], [-13.3, 6.26, 31.34], [-10.58, 6.82, 29.35], [-13.3, 6.27, 27.36], [-10.55, 6.9, 25.44], [-13.04, 6.33, 23.52], [-9.7, 6.8, 21.24], [-8.73, -1.46, 31.34], [-6.02, -0.9, 29.35], [-8.74, -1.45, 27.36], [-6.16, -0.93, 25.39], [-9.01, -1.56, 23.28], [-6.19, -1.01, 21.79], [-12.07, 0.75, 31.34], [-9.35, 1.3, 29.35], [-12.07, 0.75, 27.36], [-9.53, 1.25, 25.22], [-12.38, 0.5, 22.94], [-9.68, 1.66, 21.22], [-2.43, 8.47, 31.34], [-12.68, 3.51, 29.35], [-2.43, 8.47, 27.36], [-12.58, 3.41, 25.34], [-2.41, 8.29, 23.73], [-12.59, 3.72, 21.7], [-1.2, 2.95, 31.34], [-11.45, -2.0, 29.35], [-1.2, 2.96, 27.36], [-11.57, -1.96, 25.35], [-1.36, 3.07, 23.12], [-11.51, -2.68, 21.17]], "relaxed_positions_A": [[-6.68, 2.18, 7.06], [-5.24, 4.8, 7.3], [-9.54, 1.49, 7.87], [-8.03, 4.03, 7.93], [-6.62, 4.93, 9.83], [-6.76, 1.99, 10.0], [-9.51, 4.12, 10.59], [-9.68, 1.18, 10.77], [-8.21, 2.05, 12.56], [-6.77, 4.62, 12.74], [-5.44, 1.24, 13.34], [-9.69, 3.82, 13.52], [-8.21, 4.71, 15.3], [-8.38, 1.78, 15.5], [-5.44, 3.91, 16.08], [-5.62, 0.95, 16.29], [-9.75, 1.9, 18.14], [-8.35, 4.45, 18.2], [-6.97, 1.14, 18.88], [-5.55, 3.71, 18.97], [-5.07, 7.69, 7.06], [-3.63, 10.31, 7.3], [-7.94, 7.0, 7.87], [-3.96, -1.49, 7.93], [-2.55, -0.58, 9.83], [-5.15, 7.5, 10.0], [-5.44, -1.4, 10.59], [-8.07, 6.69, 10.77], [-6.6, 7.57, 12.56], [-2.7, -0.89, 12.74], [-3.83, 6.76, 13.34], [-5.61, -1.7, 13.52], [-4.16, -0.81, 15.36], [-6.77, 7.29, 15.53], [-3.83, 9.43, 16.16], [-3.99, 6.49, 16.26], [-8.27, 7.37, 18.25], [-4.28, -1.06, 18.35], [-5.39, 6.59, 18.8], [-3.85, 9.14, 19.18], [-1.0, 2.18, 7.06], [-12.53, -0.72, 7.3], [-3.86, 1.49, 7.87], [-2.35, 4.03, 7.93], [-13.91, -0.58, 9.83], [-1.08, 1.99, 10.0], [-3.83, 4.12, 10.59], [-4.0, 1.18, 10.77], [-2.53, 2.05, 12.56], [-1.09, 4.62, 12.74], [-12.73, -4.27, 13.34], [-4.01, 3.82, 13.52], [-2.55, 4.73, 15.29], [-2.72, 1.78, 15.5], [-12.75, -1.58, 16.04], [-12.92, -4.55, 16.26], [-4.14, 1.9, 18.12], [-2.69, 4.45, 18.17], [-1.36, 1.15, 18.77], [-12.93, -1.73, 18.88], [-12.36, 2.18, 7.06], [-10.92, 4.8, 7.3], [-2.25, 7.0, 7.87], [-13.71, 4.03, 7.93], [-12.3, 4.93, 9.83], [-12.44, 1.99, 10.0], [-2.22, 9.63, 10.59], [-2.39, 6.69, 10.77], [-13.89, 2.05, 12.56], [-12.45, 4.62, 12.74], [-11.12, 1.24, 13.34], [-2.4, 9.33, 13.52], [-13.89, 4.72, 15.34], [-14.05, 1.78, 15.5], [-11.12, 3.92, 16.13], [-11.28, 0.98, 16.28], [-2.46, 7.38, 18.13], [-14.02, 4.47, 18.29], [-12.59, 1.16, 18.91], [-11.13, 3.75, 19.12], [-8.29, -3.34, 7.06], [-6.85, -0.72, 7.3], [-11.15, -4.03, 7.87], [-9.64, -1.49, 7.93], [-8.23, -0.58, 9.83], [-8.37, -3.53, 10.0], [-11.12, -1.4, 10.59], [-11.29, -4.34, 10.77], [-9.82, -3.46, 12.56], [-8.38, -0.89, 12.74], [-9.51, 6.76, 13.34], [-11.3, -1.7, 13.52], [-9.83, -0.79, 15.32], [-10.01, -3.73, 15.47], [-7.06, -1.61, 16.14], [-9.65, 6.49, 16.24], [-11.51, -3.54, 18.09], [-9.96, -1.04, 18.24], [-11.25, 6.64, 18.57], [-7.22, -1.88, 19.08], [-4.53, 5.19, 31.19], [-1.81, 5.74, 29.19], [-4.53, 5.19, 27.21], [-1.75, 5.69, 25.33], [-4.41, 5.3, 23.4], [-2.32, 6.65, 21.07], [-7.86, 7.39, 31.19], [-5.15, 7.95, 29.19], [-7.86, 7.4, 27.21], [-5.16, 7.96, 25.41], [-7.84, 7.28, 23.63], [-5.33, 8.31, 21.78], [-3.3, -0.33, 31.19], [-0.58, 0.23, 29.19], [-3.3, -0.32, 27.21], [-0.55, 0.32, 25.32], [-3.34, -0.17, 23.64], [-3.01, 10.85, 21.7], [-6.63, 1.88, 31.19], [-3.91, 2.43, 29.19], [-6.63, 1.88, 27.21], [-3.94, 2.52, 25.29], [-6.7, 1.82, 23.36], [-4.02, 2.18, 21.21], [-9.96, 4.08, 31.19], [-7.25, 4.64, 29.19], [-9.97, 4.09, 27.21], [-7.18, 4.57, 25.35], [-9.86, 4.17, 23.55], [-6.96, 4.53, 21.54], [-13.29, 6.29, 31.19], [-10.58, 6.85, 29.19], [-13.3, 6.29, 27.21], [-10.58, 6.9, 25.32], [-13.14, 6.33, 23.51], [-9.93, 6.63, 21.27], [-8.73, -1.43, 31.19], [-6.02, -0.88, 29.19], [-8.73, -1.43, 27.21], [-6.07, -0.87, 25.34], [-8.89, -1.49, 23.3], [-6.08, -0.95, 21.73], [-12.06, 0.77, 31.19], [-9.35, 1.33, 29.19], [-12.07, 0.78, 27.21], [-9.43, 1.27, 25.2], [-12.26, 0.53, 22.97], [-9.57, 1.67, 21.22], [-2.43, 8.5, 31.19], [-12.68, 3.54, 29.19], [-2.43, 8.5, 27.21], [-12.63, 3.46, 25.32], [-2.46, 8.44, 23.72], [-12.67, 3.66, 21.72], [-1.19, 2.98, 31.19], [-11.45, -1.98, 29.19], [-1.2, 2.99, 27.21], [-11.51, -1.95, 25.3], [-1.26, 3.06, 23.18], [-11.39, -2.55, 21.18]], "largest_force_eV_per_A": 0.076}, "run_times": ["structure search with the learned potential PET-MAD and D3 (160 atoms): 254 s on 16 vCPUs (AMD EPYC).", "r²SCAN+rVV10 relaxation of a slab in our DFT code, 3 runs (100 to 160 atoms): 74 to 736 s each on 16 vCPUs (AMD EPYC).", "r²SCAN+rVV10 single point of a slab in our DFT code, 3 runs (100 to 160 atoms): 36 to 378 s each on 16 vCPUs (AMD EPYC).", "r²SCAN+rVV10 relaxation of a slab in our DFT code, 2 runs (60 atoms): 204 to 319 s each on 16 vCPUs (AMD EPYC).", "r²SCAN+rVV10 single point of a slab in our DFT code, 2 runs (60 atoms): 153 to 198 s each on 16 vCPUs (AMD EPYC)."]}